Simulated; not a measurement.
{"formula": "Li3LaY2Se6", "space_group": "C2/m", "property": "effective masses", "method": {"name": "r²SCAN without spin–orbit coupling or phonons, as the bare bands' conductivity masses, averaged over each edge's carriers at 300 K", "program": "The DFT code and BoltzTraP2 26.3.1", "known_error": "In our tests against HSE06 with spin–orbit coupling, r²SCAN's mean masses were 8% off for the electrons of 12 semiconductors and 13% off for the holes of nine, which were mostly too light."}, "notes": ["A carrier's mass is the harmonic mean over directions.", "The distance to the next band is the least at one k-point, among the states within 0.1 eV of the edge.", "Coordinates of k are in the reciprocal axes of the conventional cell.", "The remaining notes are on the crystal's structure and ground state.", "The gap in r²SCAN is typically 20 to 30% too narrow, by our tests."], "structure": {"cell": {"a": 7.177, "b": 12.445, "c": 6.925, "beta": 110.05}, "sites": [["Li", "2a", 0, 0, 0], ["Li", "4g", 0, 0.3275, 0], ["La", "2d", 0, 0.5, 0.5], ["Y", "4h", 0, 0.1663, 0.5], ["Se", "4i", 0.2386, 0, 0.7555], ["Se", "8j", 0.2434, 0.1729, 0.2469]], "relaxed_in": "r²SCAN", "starting_structure": "a calculated one from the Alexandria database"}, "values": {"electron_mass_mₑ": 0.51, "electron_masses_by_direction_mₑ": {"along b": 0.48, "at 7° from the normal to the bc plane": 0.5, "at 7° from c": 0.56}, "electron_density_of_states_mass_mₑ": 1.2, "effective_density_of_conduction_states_at_300_K_per_cm3": 3.2e+19, "conduction_bottom_at": "zone-boundary point k = (0, 1, 0)", "distance_to_the_next_conduction_band_eV": 0.37, "hole_mass_mₑ": 0.85, "hole_masses_by_direction_mₑ": {"normal to the ab plane": 0.39, "along b": 2.1, "along a": 2.1}, "hole_density_of_states_mass_mₑ": 2.1, "effective_density_of_valence_states_at_300_K_per_cm3": 7.9e+19, "valence_top_at": "Γ", "distance_to_the_next_valence_band_eV": 0.09}, "ground_state": {"method": "r²SCAN", "program": "dft", "energy_above_hull_meV_per_atom": 16, "magnetic_order": "none"}, "run_times": {"this_property": ["r²SCAN single point with band energies, 6 runs (12 atoms, 36 k-points): from 8 s (bands at 127 k-points) to 35 s (bands at 320 k-points) on 16 vCPUs, summing to 2.1 min.", "r²SCAN single point with band energies (12 atoms, 36 k-points, bands at 1 k-point): 14 s on 4 vCPUs (Intel Xeon).", "BoltzTraP2, band interpolation and Boltzmann transport (12 atoms, 5 bands, 713 irreducible k-points): 26 s on 4 vCPUs (AMD EPYC).", "Together these used 36 vCPU-minutes."]}}